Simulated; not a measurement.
{"formula": "TiS2", "space_group": "P6_3mc", "property": "Seebeck coefficient against doping and temperature", "of": {"carriers": "holes"}, "method": {"name": "Boltzmann equation at a constant relaxation time, on r²SCAN's bands with spin–orbit coupling and without rVV10", "program": "The DFT code and BoltzTraP2 26.3.1", "known_error": "In our tests on 18 doped crystals with gaps under 1 eV in r²SCAN, it missed 76 measured coefficients by 24 μV/K in the median, and nine in ten by under 100. Our checks add no k-points between the lines that a note describes, so a value can occasionally be off by several times what they show, above all where many bands cross near an edge, as in a supercell."}, "notes": ["The undoped values hang on the gap, and the coefficient above all on the assumption that electrons and holes have the same relaxation time.", "Each mass is that of one parabolic band with as many holes and the same conductivity or Seebeck coefficient. Those are of the holes alone, and count the undoped crystal's own among them.", "While one sign of carrier conducts, the coefficient depends on how the relaxation time changes with energy, and not on its length. The second set of values has scattering in proportion to the density of states, which in doped crystals missed measurements by more, nearly always falling short, and sometimes had the wrong sign.", "The highest power factor is sought among the dopings of 10¹⁷ to 10²¹ per cm³ that give the coefficient the carriers' own sign, and leave the Fermi level within 0.5 eV of the gap.", "Doping only moves the Fermi level in the static crystal's bands, which is crude at 10²¹ per cm³. Phonon drag and polarons are left out, and whether the crystal can be so doped or so heated isn't calculated."], "caution": "Some of these results are doubtful; see the notes after them.", "structure": {"cell": {"a": 3.411, "c": 11.697}, "sites": [["Ti", "2b", "1/3", "2/3", 0], ["S", "2a", 0, 0, 0.1205], ["S", "2b", "1/3", "2/3", 0.3801]], "relaxed_in": "r²SCAN+rVV10", "starting_structure": "a calculated one from the Open Quantum Materials Database"}, "values": {"net_doping_per_cm3": [1e+18, 1e+19, 1e+20, 1e+21], "seebeck_coefficient_microvolt_per_K": {"300 K": [275, 231, 104, 37], "600 K": [93, 135, 171, 71], "900 K": [63, 74, 142, 101]}, "seebeck_coefficient_with_scattering_by_density_of_states_microvolt_per_K": {"300 K": [291, 145, 45, 14], "600 K": [179, 169, 91, 23], "900 K": [136, 134, 113, 40]}, "seebeck_coefficient_by_axis_microvolt_per_K": {"a": {"300 K": [275, 231, 103, 30], "600 K": [86, 129, 165, 62], "900 K": [48, 58, 128, 92]}, "c": {"300 K": [294, 222, 131, 71], "600 K": [342, 360, 338, 119], "900 K": [354, 354, 334, 147]}}, "conductivity_over_relaxation_time_1e18_per_ohm_m_s": {"300 K": [0.18, 1.1, 9.3, 55], "600 K": [2.5, 2.8, 8.5, 53], "900 K": [8.0, 8.2, 11, 52]}, "conductivity_over_relaxation_time_by_axis_1e18_per_ohm_m_s": {"a": {"300 K": [0.27, 1.6, 14, 69], "600 K": [3.6, 4.0, 12, 67], "900 K": [11, 12, 15, 65]}, "c": {"300 K": [0.011, 0.062, 0.45, 28], "600 K": [0.19, 0.23, 0.97, 26], "900 K": [1.3, 1.3, 2.3, 25]}}, "undoped_seebeck_coefficient_microvolt_per_K": {"300 K": 161, "600 K": 88, "900 K": 62}, "undoped_seebeck_coefficient_with_scattering_by_density_of_states_microvolt_per_K": {"300 K": 330, "600 K": 180, "900 K": 136}, "undoped_seebeck_coefficient_by_axis_microvolt_per_K": {"a": {"300 K": 160, "600 K": 81, "900 K": 46}, "c": {"300 K": 214, "600 K": 340, "900 K": 354}}, "undoped_conductivity_over_relaxation_time_1e18_per_ohm_m_s": {"300 K": 0.13, "600 K": 2.4, "900 K": 8.0}, "undoped_conductivity_over_relaxation_time_by_axis_1e18_per_ohm_m_s": {"a": {"300 K": 0.19, "600 K": 3.6, "900 K": 11}, "c": {"300 K": 0.0071, "600 K": 0.19, "900 K": 1.2}}, "undoped_carriers_of_each_sign_per_cm3": {"300 K": 8.8e+17, "600 K": 2e+19, "900 K": 7.9e+19}, "fermi_level_below_the_valence_band_top_eV": {"300 K": [-0.04, 0.01, 0.12, 0.33], "600 K": [-0.02, -0.01, 0.09, 0.32], "900 K": [0.01, 0.01, 0.06, 0.31]}, "conductivity_mass_in_electron_masses": {"300 K": [0.26, 0.26, 0.3, 0.51], "600 K": [0.32, 0.32, 0.34, 0.53], "900 K": [0.39, 0.39, 0.41, 0.55]}, "seebeck_mass_in_electron_masses": {"300 K": [0.55, 0.59, 0.81, 1.2], "600 K": [0.8, 0.8, 0.88, 1.2], "900 K": [0.97, 0.97, 1.0, 1.2]}, "highest_power_factor_over_relaxation_time_1e10_W_per_m_K2_s": {"300 K": 10, "600 K": 30, "900 K": 53}, "doping_at_that_power_factor_per_cm3": {"300 K": 1e+20, "600 K": 4e+20, "900 K": 7e+20}, "seebeck_coefficient_at_that_power_factor_microvolt_per_K": {"300 K": 102, "600 K": 111, "900 K": 115}, "gap_of_these_bands_eV": 0.2}, "ground_state": {"method": "r²SCAN+rVV10", "program": "dft", "energy_above_hull_meV_per_atom": 6, "magnetic_order": "none"}, "notes_on_the_results": {"notes": ["The undoped crystal's own electrons and holes change the coefficient by 10 μV/K or more up to 10¹⁸ per cm³ at 300 K, up to 10²⁰ at 600 K and up to 10²⁰ at 900 K, and the second set's often at heavier doping and lower temperature too. Those values hang on the gap, and on giving electrons and holes the same relaxation time. r²SCAN usually makes a gap too narrow. HSE06 gives these bands a gap of 0.68 eV.", "The bands have a gap of 0.20 eV, against a gap of 0.24 eV without spin–orbit coupling.", "Within 0.3 eV of their top, the valence bands have maxima at Γ (one valley), at Γ (one valley, 0.06 eV lower), at A (one valley, in one spin–orbit branch, 0.07 eV lower) and at A (one valley, in one spin–orbit branch, 0.14 eV lower). Valleys with a barrier of under 15 meV between them count as one. Where the coupling parts the spins, a valley that is named for a point may lie beside it. Where two bands cross, the interpolation can make the crossing look like a valley.", "The sums count the calculated bands' states within 1.2 eV of the band edges, with BoltzTraP2's limit on the Fermi function's argument (fd._FD_XMAX) set to 60. For the second set, our script finds the mean squared velocity at each energy in bins of 0.005 meV, on up to eight randomly shifted k-meshes.", "BoltzTraP2 interpolated the bands from 240 k-points that symmetry leaves distinct, and misses further points near the edges by about 2 meV. The crystal's lattice planes lie up to 11.7 Å apart, so each k-point near a band edge was put on a line of 16 across the zone, at right angles to those planes. As a check, the sums were repeated with lines of half as many, and with a Fourier series that is smoother from one line to the next, and on a coarser mesh of the interpolated bands, each time with other random shifts. That changes the given tables of Seebeck coefficients and conductivities by 5% or less, with a coefficient's size taken as at least 86 μV/K and at most 500.", "The values without an axis are for grains of all orientations side by side. It can conduct under 5% as well along c as it does at best, so the coefficient there is of little use, and a few carriers of the other sign can set it.", "The remaining notes are on the crystal's structure and ground state.", "The crystal lies 6 meV per atom above another structure of this formula, one from the Materials Project in space group P-3m1.", "In r²SCAN+rVV10, a gap as narrow as this crystal's is often half the real one, or less."]}, "run_times": {"this_property": ["r²SCAN single point, 2 runs (6 atoms): 6 s (98 k-points) and 10 s (484 k-points) on 4 vCPUs (AMD EPYC).", "r²SCAN single point with band energies, 2 runs (6 atoms, 243 k-points): 7 s (bands at 16 k-points) and 13 s (bands at 109 k-points) on 4 vCPUs (AMD EPYC).", "r²SCAN+SOC single point with band energies, 2 runs (6 atoms, 243 k-points): 9 s (bands at 48 k-points) and 14 s (bands at 93 k-points) on 16 vCPUs (Intel Xeon).", "r²SCAN+SOC single point with band energies (6 atoms, 243 k-points, bands at 13 k-points): 18 s on 4 vCPUs (Intel Xeon).", "r²SCAN+SOC single point with band energies (6 atoms, 243 k-points, bands at 132 k-points): 1.7 min on 4 vCPUs (Intel Xeon).", "BoltzTraP2, band interpolation and Boltzmann transport, 4 runs (6 atoms, 22 bands): from 29 s to 2.2 min (both of those: 240 irreducible k-points) on 4 vCPUs (AMD EPYC), summing to 3.8 min.", "BoltzTraP2, band interpolation and search for valleys (6 atoms, 22 bands, 114 irreducible k-points): 6 s on 4 vCPUs (AMD EPYC).", "Together these used 32 vCPU-minutes."]}}